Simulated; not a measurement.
{"formula": "Sr3ScHf2O9", "space_group": "P-3m1", "property": "orbital make-up of the electronic states", "method": {"name": "r²SCAN, with Löwdin's projections of the states", "program": "our DFT code", "known_error": "In our tests on 61 crystals, our DFT code and VASP agreed within 0.05 eV on a centre and 1 point on a share nine times in ten, but another choice of orbitals often changes a share by 10 to 60% of itself, and typically moves a centre by 0.1 eV, or by 0.3 for an early metal's d and 0.7 for a metal's p."}, "notes": ["Our DFT code projects the states on free atoms' orbitals, made orthogonal by Löwdin's method, and our own script averages over energy, so counts and shares are approximate.", "A shell's centre is the mean energy of the middle 80% of its filled states, over all its element's atoms, and its marks are the means around their 10% and 90% points. Its count includes its share of the bonds, so a formally empty shell has one too.", "What a shell has below the lowest energy that is counted, as in the 2s bands of N, O and F, is left out, so its count can be short.", "Energies are from the Fermi level, and states are counted down to −12 eV. A shell may have gaps between its marks, so its centre is a mean and needn't be a level. Weight in a distant band can pull a mark far out, and the centre too.", "Densities of states are of both spins, and are converged to about 5%, except beside narrow peaks and in dips. Those at the Fermi level are averaged over about 0.1 eV, so beside a steep edge they take in its tail.", "The rest of the states lies in shells that aren't named, such as most elements' outer s, or in no orbital, as between the atoms. Most metals' empty p shells aren't projected on, so their neighbours' counts and shares take in part of that weight.", "The empty d shell of Sr is projected on for the shares, and not for the counts.", "The d shells of Sr and Sc are wide enough to take in part of the neighbours' states, so their weight in the filled states and at the Fermi level can be too high.", "These states are calculated without spin–orbit coupling, which would split Hf 5d.", "The remaining notes are on the crystal's structure and ground state.", "r²SCAN can give a metal moments that are too large, or that the real one lacks, and can choose the wrong order."], "caution": "The crystal's structure or ground state is in some doubt; see the notes after the results.", "values": {"filled_shells": {"Sc 3d": {"electrons_per_atom": 1.2, "centre_eV": -2.34, "lower_mark_eV": -3.5, "upper_mark_eV": -1.1}, "Hf 5d": {"electrons_per_atom": 1.8, "centre_eV": -2.89, "lower_mark_eV": -3.6, "upper_mark_eV": -1.7}, "O 2p": {"electrons_per_atom": 5.0, "centre_eV": -1.74, "lower_mark_eV": -3.4, "upper_mark_eV": -0.4}}, "states_at_the_fermi_level_per_eV_per_atom": 0.32, "mean_states_per_eV_per_atom_in_ranges_from_the_fermi_level": {"−1.5 to 0 eV": 0.96, "−0.3 to 0 eV": 0.64, "0 to 0.3 eV": 0.22, "0 to 1.5 eV": 0.045}, "shares_at_the_fermi_level_percent": {"O 2p": 96, "Sr 4d": 2, "the rest": 1}, "states_at_the_fermi_level_per_eV_per_atom_of_its_element": {"Sr 4d": 0.029, "Sc 3d": 0.006, "Hf 5d": 0.005, "O 2p": 0.52}}, "structure": {"cell": {"a": 5.819, "c": 7.136}, "sites": [["Sr", "1a", 0, 0, 0], ["Sr", "2d", "1/3", "2/3", 0.3409], ["Sc", "1b", 0, 0, 0.5], ["Hf", "2d", "1/3", "2/3", 0.8317], ["O", "3e", 0.5, 0, 0], ["O", "6i", 0.1674, 0.8326, 0.6671]], "relaxed_in": "r²SCAN", "starting_structure": "a calculated one from the Alexandria database"}, "ground_state": {"method": "r²SCAN", "program": "our DFT code", "energy_above_hull_meV_per_atom": 84, "magnetic_order": "ferromagnetic", "kind_of_order_is_decided_in_this_method": false}, "notes_on_the_results": {"notes": ["Within 1.5 eV of the Fermi level the density of states, per eV and atom and averaged over about 0.1 eV, is highest (1.34) at −0.65 eV. It stays above half of that from −1.53 to −0.18 eV, which reaches beyond those 1.5 eV. Within 1.5 eV of the Fermi level it is lowest (0.000) at the upper end of that range.", "The remaining notes are on the crystal's structure and ground state.", "The magnetic order is undecided, since the lowest states are too close to rank with confidence.", "The ground state's Fermi level lies about 0.3 eV below a gap of about 4.4 eV, with 1 hole between them for every 15 atoms. The crystal's carriers and moments are those of holes in its anions' p bands. A functional without exact exchange spreads such holes too far, and so can a hybrid on the same symmetric structure. A real crystal would probably trap them, on single anions or in bonds between two, and not be a magnetic metal."]}, "run_times": {"this_property": ["Our DFT code, r²SCAN single point with density of states, 2 runs (15 atoms, 245 k-points, 1,521-point k-mesh for the density of states, spin-polarised): 54 to 55 s each on 16 vCPUs (AMD EPYC).", "Of these, the runs added for the analysis of the shells (methods run: r²SCAN) used 14 vCPU-minutes.", "Of these, the runs added for the analysis of the Fermi level (methods run: r²SCAN) used 15 vCPU-minutes.", "A calculation may also rest on runs that weren't added for it."]}}